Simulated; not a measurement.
{"formula": "ZnGa2Se4", "space_group": "I-4", "property": "relaxed structure and ground state", "method": {"name": "vdW-DF2", "program": "VASP 6.6.1", "in_general": "The crystal is relaxed with density functional theory in VASP, a plane-wave PAW code, using vdW-DF2, a nonlocal van der Waals functional, with spin. DFT starts from a learned potential's guess (PET-MAD or PET-OMat) where that lies near the starting structure, and from the starting structure too where the guess goes far. A few collinear magnetic orders are tried wherever a moment survives, and the relaxation keeps the starting symmetry unless such an order lowers it. All this is at 0 K, for perfectly ordered crystals, without zero-point energy, spin–orbit coupling or a Hubbard U. VASP gives the energies, forces and stresses, and our own optimiser moves the atoms and the cell, with the stress corrected for the finite cutoff."}, "structure": {"cell": {"a": 5.772, "c": 11.384}, "sites": [["Zn", "2a", 0, 0, 0], ["Ga", "2b", 0, 0, 0.5], ["Ga", "2c", 0, 0.5, 0.25], ["Se", "8g", 0.2332, 0.2602, 0.6335]], "relaxed_in": "vdW-DF2", "starting_structure": "a calculated one from the Materials Project", "before_relaxation": {"space_group": "I-4", "cell": {"a": 5.561, "c": 10.953}, "sites": [["Zn", "2a", 0, 0, 0], ["Ga", "2b", 0, 0, 0.5], ["Ga", "2c", 0, 0.5, 0.25], ["Se", "8g", 0.2357, 0.2572, 0.6322]]}}, "values": {"volume_Å3_per_atom": 27.09, "density_g_per_cm3": 4.56, "formation_energy_eV_per_atom": -0.64, "band_gap_eV": 0.87, "least_direct_gap_eV": 0.87, "magnetic_order": "none"}, "notes_on_the_results": {"notes": ["Relaxed ZnGa₂Se₄: space group I-4, 7 atoms in the primitive cell, 27.09 Å³ per atom, 4.56 g/cm³", "Neighbours: Zn has 4 Se at 2.57 Å [ZnSe₄ tetrahedron]. Ga1 has 4 Se at 2.53 Å [GaSe₄ tetrahedron]. Ga2 has 4 Se at 2.53 Å [GaSe₄ tetrahedron, angles 106 to 117°]. Se has 2 Ga at 2.53 Å and 1 Zn at 2.57 Å.", "Formation energy: −0.640 eV per atom, from hcp Zn (space group P6_3/mmc), α-Ga (space group Cmce) and trigonal Se (space group P3_121).", "Magnetism: no moments survive from a start with parallel spins.", "Band gap (vdW-DF2): 0.87 eV, direct, at Γ."]}, "run_times": {"this_calculation": ["VASP, vdW-DF2 single point, 3 runs (7 atoms): from 19 s (32 k-points, spin-polarised, light settings) to 36 s (128 k-points) on 16 vCPUs, summing to 86 s.", "The learned potential PET-OMat, finite-difference Hessian to precondition DFT's relaxation (7 atoms): 12 s on 4 vCPUs (AMD EPYC).", "VASP, vdW-DF2 relaxation (7 atoms, 4×4×4 k-mesh, 3 steps): 69 s on 16 vCPUs (AMD EPYC).", "VASP, vdW-DF2 single point with band energies (7 atoms, 5×5×5 k-mesh, bands at 100 k-points): 63 s on 16 vCPUs (Intel Xeon).", "Together these used 59 vCPU-minutes."]}}